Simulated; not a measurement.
{"series": "H in the O vacancy + H on a nearby anion → the vacancy + H₂, in a cell of charge +2, at the vacancy that O160 leaves in a stack of amorphous HfO₂ on monolayer MoS₂, and in stacks of the same bonding, by the sheet's metal", "what_changes": "the sheet's metal", "about": "These values are gathered from the members' own records, and the series may have further members that aren't given here. A pair of members is compared in the methods that have both. The methods disagree on it if two put it in opposite orders, each by more than any stated margin, and it's otherwise too close to tell if one is within that margin. Signs are counted likewise. A percentage is null where the mean size is within the margin. Agreement between methods doesn't show that they're right.", "quantities": [{"quantity": "the barrier from the start, in eV", "methods_and_checks": ["Plane-wave PAW DFT, with waves that fade out about a cutoff of 510 eV and end at 561, the one k-point (¼, ¼, ¼) and 0.01 eV of Gaussian smearing. A learned potential proposed each route, and r²SCAN and HSE06 each relaxed its ends and its elastic band, unless a member's note says otherwise. The other hybrids are single points on HSE06's path, and the other functionals on r²SCAN's. Each member has its own lowest route, so the partner atoms can differ, as well as what the series changes. A route has a start and an end. Each is this route's own local minimum, with the reactants or the products side by side, and their lowest form can lie well under it. In this stack r²SCAN has rVV10 and HSE06 has D3(BJ), and the others have no dispersion. Against 10 measured activation energies of H₂'s reaction with dangling bonds and of the H's loss, with zero-point terms, HSE06 was 0.35 eV off on average (16% of their size). That missed our marks, but beat predicting no change between like cases. The others' mean misses were: HISS 0.36 eV (17%), r²SCAN 0.39 eV (18%). At the Si and Ge of a channel, its barriers counted from H₂ in the gas were on average 0.33 eV too low (21%), and its energies to free an H atom 0.48 eV too high (18%). Some of the measured barriers count from H₂ dissolved in the oxide, which could move that first error by 0.1 eV (6%) either way. Those are all in Si, SiGe, SiC or SiO₂, and no other material's, passivant's or step's energy was checked."], "members": [{"member": "Mo: a vacancy of O, with monolayer MoS₂", "note": "In HSE06 and r²SCAN an atom over 5 Å away moves by over 0.4 Å between the ends, so the energies may include a change in the stack itself. In r²SCAN another route's start, with the reactants placed otherwise, lies 0.52 eV under this one's, so the barrier from there is that much higher. The two paths differ in whether Hf52–O143 changes, so some of the functionals' spread may come from that.", "HSE06": 1.19, "HISS": 1.27, "r²SCAN": 1.08}, {"member": "W: a vacancy of O, with monolayer WS₂", "note": "In HSE06 and r²SCAN an atom over 5 Å away moves by over 0.4 Å between the ends, so the energies may include a change in the stack itself. In r²SCAN another route's start, with the reactants placed otherwise, lies 0.52 eV under this one's, so the barrier from there is that much higher. The two paths differ in whether Hf52–O143 changes, so some of the functionals' spread may come from that.", "HSE06": 1.18, "HISS": 1.25, "r²SCAN": 1.06}], "agreement": {"margin": 0.05, "all methods": {"on_each_member's_sign": {"agree": 2, "disagree": 0}, "on_each_pair's_order": {"agree": 0, "disagree": 0, "too_close_to_tell": 1}}, "HISS against HSE06": {"on_each_member's_sign": {"agree": 2, "disagree": 0}, "on_each_pair's_order": {"agree": 0, "disagree": 0, "too_close_to_tell": 1}, "mean_difference": 0.075, "mean_absolute_difference_as_percent_of_the_mean_size": 6.3, "mean_absolute_difference_in_changes_between_members_as_percent_of_their_mean_size": null}, "r²SCAN against HSE06": {"on_each_member's_sign": {"agree": 2, "disagree": 0}, "on_each_pair's_order": {"agree": 0, "disagree": 0, "too_close_to_tell": 1}, "mean_difference": -0.115, "mean_absolute_difference_as_percent_of_the_mean_size": 9.7, "mean_absolute_difference_in_changes_between_members_as_percent_of_their_mean_size": null}}}, {"quantity": "the reverse barrier, in eV", "methods_and_checks": ["Plane-wave PAW DFT, with waves that fade out about a cutoff of 510 eV and end at 561, the one k-point (¼, ¼, ¼) and 0.01 eV of Gaussian smearing. A learned potential proposed each route, and r²SCAN and HSE06 each relaxed its ends and its elastic band, unless a member's note says otherwise. The other hybrids are single points on HSE06's path, and the other functionals on r²SCAN's. Each member has its own lowest route, so the partner atoms can differ, as well as what the series changes. A route has a start and an end. Each is this route's own local minimum, with the reactants or the products side by side, and their lowest form can lie well under it. In this stack r²SCAN has rVV10 and HSE06 has D3(BJ), and the others have no dispersion. Against 10 measured activation energies of H₂'s reaction with dangling bonds and of the H's loss, with zero-point terms, HSE06 was 0.35 eV off on average (16% of their size). That missed our marks, but beat predicting no change between like cases. The others' mean misses were: HISS 0.36 eV (17%), r²SCAN 0.39 eV (18%). At the Si and Ge of a channel, its barriers counted from H₂ in the gas were on average 0.33 eV too low (21%), and its energies to free an H atom 0.48 eV too high (18%). Some of the measured barriers count from H₂ dissolved in the oxide, which could move that first error by 0.1 eV (6%) either way. Those are all in Si, SiGe, SiC or SiO₂, and no other material's, passivant's or step's energy was checked."], "members": [{"member": "Mo: a vacancy of O, with monolayer MoS₂", "note": "In HSE06 and r²SCAN an atom over 5 Å away moves by over 0.4 Å between the ends, so the energies may include a change in the stack itself. In r²SCAN another route's start, with the reactants placed otherwise, lies 0.52 eV under this one's, so the barrier from there is that much higher. The two paths differ in whether Hf52–O143 changes, so some of the functionals' spread may come from that.", "HSE06": 1.23, "HISS": 1.27, "r²SCAN": 1.12}, {"member": "W: a vacancy of O, with monolayer WS₂", "note": "In HSE06 and r²SCAN an atom over 5 Å away moves by over 0.4 Å between the ends, so the energies may include a change in the stack itself. In r²SCAN another route's start, with the reactants placed otherwise, lies 0.52 eV under this one's, so the barrier from there is that much higher. The two paths differ in whether Hf52–O143 changes, so some of the functionals' spread may come from that.", "HSE06": 1.24, "HISS": 1.27, "r²SCAN": 1.13}], "agreement": {"margin": 0.05, "all methods": {"on_each_member's_sign": {"agree": 2, "disagree": 0}, "on_each_pair's_order": {"agree": 0, "disagree": 0, "too_close_to_tell": 1}}, "HISS against HSE06": {"on_each_member's_sign": {"agree": 2, "disagree": 0}, "on_each_pair's_order": {"agree": 0, "disagree": 0, "too_close_to_tell": 1}, "mean_difference": 0.035, "mean_absolute_difference_as_percent_of_the_mean_size": 2.8, "mean_absolute_difference_in_changes_between_members_as_percent_of_their_mean_size": null}, "r²SCAN against HSE06": {"on_each_member's_sign": {"agree": 2, "disagree": 0}, "on_each_pair's_order": {"agree": 0, "disagree": 0, "too_close_to_tell": 1}, "mean_difference": -0.11, "mean_absolute_difference_as_percent_of_the_mean_size": 8.9, "mean_absolute_difference_in_changes_between_members_as_percent_of_their_mean_size": null}}}, {"quantity": "the reaction energy, in eV", "methods_and_checks": ["Plane-wave PAW DFT, with waves that fade out about a cutoff of 510 eV and end at 561, the one k-point (¼, ¼, ¼) and 0.01 eV of Gaussian smearing. A learned potential proposed each route, and r²SCAN and HSE06 each relaxed its ends and its elastic band, unless a member's note says otherwise. The other hybrids are single points on HSE06's path, and the other functionals on r²SCAN's. Each member has its own lowest route, so the partner atoms can differ, as well as what the series changes. A route has a start and an end. Each is this route's own local minimum, with the reactants or the products side by side, and their lowest form can lie well under it. In this stack r²SCAN has rVV10 and HSE06 has D3(BJ), and the others have no dispersion. Against 10 measured activation energies of H₂'s reaction with dangling bonds and of the H's loss, with zero-point terms, HSE06 was 0.35 eV off on average (16% of their size). That missed our marks, but beat predicting no change between like cases. The others' mean misses were: HISS 0.36 eV (17%), r²SCAN 0.39 eV (18%). At the Si and Ge of a channel, its barriers counted from H₂ in the gas were on average 0.33 eV too low (21%), and its energies to free an H atom 0.48 eV too high (18%). Some of the measured barriers count from H₂ dissolved in the oxide, which could move that first error by 0.1 eV (6%) either way. Those are all in Si, SiGe, SiC or SiO₂, and no other material's, passivant's or step's energy was checked."], "members": [{"member": "Mo: a vacancy of O, with monolayer MoS₂", "note": "In HSE06 and r²SCAN an atom over 5 Å away moves by over 0.4 Å between the ends, so the energies may include a change in the stack itself. In r²SCAN another route's start, with the reactants placed otherwise, lies 0.52 eV under this one's, so the barrier from there is that much higher. The two paths differ in whether Hf52–O143 changes, so some of the functionals' spread may come from that.", "HSE06": -0.04, "HISS": 0.0, "r²SCAN": -0.04}, {"member": "W: a vacancy of O, with monolayer WS₂", "note": "In HSE06 and r²SCAN an atom over 5 Å away moves by over 0.4 Å between the ends, so the energies may include a change in the stack itself. In r²SCAN another route's start, with the reactants placed otherwise, lies 0.52 eV under this one's, so the barrier from there is that much higher. The two paths differ in whether Hf52–O143 changes, so some of the functionals' spread may come from that.", "HSE06": -0.06, "HISS": -0.02, "r²SCAN": -0.07}], "agreement": {"margin": 0.05, "all methods": {"on_each_member's_sign": {"agree": 0, "disagree": 0, "too_close_to_tell": 2}, "on_each_pair's_order": {"agree": 0, "disagree": 0, "too_close_to_tell": 1}}, "HISS against HSE06": {"on_each_member's_sign": {"agree": 0, "disagree": 0, "too_close_to_tell": 2}, "on_each_pair's_order": {"agree": 0, "disagree": 0, "too_close_to_tell": 1}, "mean_difference": 0.04, "mean_absolute_difference_as_percent_of_the_mean_size": null, "mean_absolute_difference_in_changes_between_members_as_percent_of_their_mean_size": null}, "r²SCAN against HSE06": {"on_each_member's_sign": {"agree": 1, "disagree": 0, "too_close_to_tell": 1}, "on_each_pair's_order": {"agree": 0, "disagree": 0, "too_close_to_tell": 1}, "mean_difference": -0.005, "mean_absolute_difference_as_percent_of_the_mean_size": null, "mean_absolute_difference_in_changes_between_members_as_percent_of_their_mean_size": null}}}]}